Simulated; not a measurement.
{"step": "CH3CH* → CH2CH* + H*", "face": "Ru(10-15)", "about": "Part of a network of reactions for the thermal atomic layer deposition of Ru on itself. The slab was cut from the crystal at rev-vdW-DF2's lattice (a = 2.711, c = 4.276 Å), and is 7.2 Å thick, with its lowest 50% of atoms held. It has narrow (0001) terraces, between steps of both close-packed sorts. In rev-vdW-DF2's tests of this slab with Cl, CO and an adatom, a finer k-mesh than the energies' moved an energy of adsorption by up to 0.01 eV (0.6%), a wider cell (where the site was the same) by 0.01 eV (0.6%), and more held layers by 0.13 eV (7.0%), where the percentages are of those energies' mean size.", "method": "Plane-wave PAW DFT in our DFT code. rev-vdW-DF2 made the structures and vibrations, from starts that learned potentials proposed, and r²SCAN+rVV10, optB88-vdW and RPBE are single points on those structures. optB88-vdW is close kin to rev-vdW-DF2, so their agreement shows little, and RPBE has no dispersion, so it binds large fragments too weakly. A star marks what is adsorbed. Each fragment is alone in its cell on a clean face, where a film that grows is crowded and rough. Energies are electronic, with no zero-point energy unless they say so. The slab is Ru80, with its lowest 40 atoms held, in a cell of 1.35 nm² by 22.5 Å, with a dipole correction. Its k-mesh is 2×2 shifted for structures and 3×3 for energies, which are extrapolated from a Gaussian smearing of 0.2 eV. Each energy had a search for lower electronic states. rev-vdW-DF2's also tested for a magnet, and the other methods have spin only where it found one. Wavenumbers are with the slab held still, so by the reduced mass the stretch of a bond to one of its atoms is too low, by up to about half where that atom is much the lighter. Reactants and products are each at their lowest found, and apart, from runs that aren't among those timed here. Atoms count as bonded within 1.22 times the sum of their covalent radii plus 0.1 Å, and hollows of different stacking aren't told apart.", "search": "The learned potential PET-MAD began 18 scans and 40 guesses with the bonds half made, and refined the lowest, which it also tried at 24 other places. Another learned potential climbed from 32 copies of the lowest tops. DFT tried 3 of the lowest paths, and a lower one may exist. Moves between sites and conformers are taken to be faster than the step. One calculator jumped between all these structures, which is the likely cause of any warning on its trajectory's energy.", "known_errors": ["Against 15 barriers of small molecules on Ru, Rh, Ir and NiAl, derived from measurements (three are those of functionals that match molecular beams, one of them RPBE), the mean absolute error was 0.41 eV (46% of the mean size) in rev-vdW-DF2, 0.50 (55%) in r²SCAN+rVV10, 0.35 (39%) in optB88-vdW and 0.16 (18%) in RPBE. On average rev-vdW-DF2 put the 7 from the gas 0.56 eV (77%) too low, the 5 splittings on the surface 0.29 eV (31%) too low and the 3 recombinations 0.28 eV (22%) too high. In rev-vdW-DF2, 29 differences between them of over 0.2 eV (0.87 on average) were 58% off, and 86% had the right sign. So rev-vdW-DF2 missed our pass mark (0.2 eV and 25%, with differences under 50% off and 85% right in sign). RPBE met it. Trends between faces are barely tested. No measured case had a halogen, a precursor or a large ligand, or was on Mo or a silicide.", "A random 162 steps were searched again on PET-MAD alone, about three times as hard and from another seed. In rev-vdW-DF2 its top was over 0.1 eV lower (about 14% of a typical barrier) in 24, and that much higher in 11. Only 10 of the lower ones were converged saddles that lead to the products, and those were at most 0.5 eV lower.", "As a test of the program alone, VASP made r²SCAN+rVV10 single points on the same structures for 1099 steps of smaller fragments without spin. Its barriers differed from our DFT code's by a mean 0.004 eV (0.6% of their mean size), and by at most 0.03."], "outcome": "The top is a saddle that was converged on DFT's forces, with a negative curvature along its mode. DFT relaxations from its two sides gave the structures before and after it. Those could stop at 0.05 eV/Å, so either may be a shelf and no true minimum.", "top_above_the_reactants_eV": {"rev-vdW-DF2": 0.25, "r²SCAN+rVV10": 0.22, "optB88-vdW": 0.34, "RPBE": 0.35, "range": "0.13 eV, 45% of their mean size (0.12 eV without RPBE)"}, "reaction_energy_eV": {"rev-vdW-DF2": -0.38, "r²SCAN+rVV10": -0.5, "optB88-vdW": -0.16, "RPBE": 0.06, "range": "0.56 eV, 204% of their mean size (0.34 eV without RPBE)", "signs": "differ, but only by RPBE's"}, "rates": {"about": "By transition-state theory, at kT/h over the highest in free energy of the top and the two sides, with no tunnelling, diffusion or count of equivalent paths. Where two fragments meet, a constant is per site, and is to be multiplied by both coverages. The adsorbate's atoms vibrate harmonically on a rigid slab, with imaginary modes and those under 50 cm⁻¹ raised to that, which understates the entropy of what is loosely bound.", "°C": [200, 300, 400], "forward": {"rev-vdW-DF2_zero_point_change_to_the_top_eV": -0.11, "rev-vdW-DF2_prefactor_over_the_top_at_300_°C_per_s": "1.6e+12", "log10_rate_constant_per_s": {"rev-vdW-DF2": [10.8, 11.0, 11.2], "r²SCAN+rVV10": [11.0, 11.2, 11.4], "optB88-vdW": [9.8, 10.2, 10.5], "RPBE": [9.6, 10.1, 10.4], "range": [1.4, 1.1, 1.0], "range_without_RPBE": [1.2, 1.0, 0.9]}}, "backward": {"rev-vdW-DF2_zero_point_change_to_the_top_eV": 0.11, "rev-vdW-DF2_prefactor_over_the_top_at_300_°C_per_s": "2.0e+13", "log10_rate_constant_per_s": {"rev-vdW-DF2": [5.4, 6.8, 7.8], "r²SCAN+rVV10": [4.3, 5.9, 7.0], "optB88-vdW": [6.8, 7.9, 8.8], "RPBE": [8.9, 9.7, 10.3], "range": [4.6, 3.8, 3.3], "range_without_RPBE": [2.5, 2.0, 1.8]}}}, "in_rev-vdW-DF2": {"apart": {"CH3CH*": "C to 2 Ru", "CH2CH*": "C to 3 Ru; H to 1 Ru (×2); C to 2 Ru", "H*": "H to 2 Ru"}, "along_the_path": {"before": {"eV_against_the_top_on_the_structures_mesh": -0.19, "parting_C3–H4_Å": 1.18, "bonded": "C to 2 Ru; C to 1 Ru; H to 1 Ru"}, "top": {"eV_against_the_top_on_the_structures_mesh": 0.0, "parting_C3–H4_Å": 1.56, "bonded": "C to 2 Ru; C to 1 Ru; H to 1 Ru"}, "after": {"eV_against_the_top_on_the_structures_mesh": -0.45, "parting_C3–H4_Å": 2.47, "bonded": "C to 2 Ru; C to 1 Ru; H to 3 Ru"}}, "at_the_top": {"bonds_to_the_slab_Å": {"C1–Ru(s)": [2.02, 2.12], "C3–Ru(s)": [2.26], "H4–Ru(s)": [1.7]}, "own_bonds_Å": {"C1–H2": 1.1, "C1–C3": 1.44, "C3–H5": 1.1, "C3–H6": 1.09}, "bader_charge_e": -0.36, "bader_charges_e": {"C1": -0.36, "H2": 0.05, "C3": -0.09, "H4": -0.06, "H5": 0.05, "H6": 0.05}, "work_function_eV": {"clean": 4.87, "with_it": 4.6}, "d_band_centre_of_the_bonded_atoms_when_clean_eV": -1.36, "largest_move_of_a_slab_atom_Å": 0.11, "wavenumbers_cm-1": "863i 94 190 293 354 440 492 709 879 955 1055 1143 1185 1418 1741 2945 2979 3058", "structure_Å": "C1 0.00 0.00 1.54; H2 -1.04 -0.04 1.89; C3 0.96 -0.85 2.19; H4 1.28 -2.15 1.39; H5 0.62 -1.42 3.06; H6 2.00 -0.52 2.27; Ru(s) 0.18 1.37 0.07; Ru(s) 0.45 -1.47 0.08"}}, "run_times": ["a search for a fragment's poses with the learned potential PET-MAD (86 atoms): 342 s on 16 vCPUs (Intel Xeon).", "a search for a step's saddles with the learned potential PET-MAD (86 atoms): 1,001 s on 16 vCPUs (AMD EPYC).", "rev-vdW-DF2 search for a saddle and its ends in our DFT code, with the learned potential PET-MAD choosing the steps (86 atoms): 1,361 s on 16 vCPUs (Intel Xeon).", "rev-vdW-DF2 relaxation of a slab in our DFT code (80 atoms): 45 s on 16 vCPUs (AMD EPYC).", "rev-vdW-DF2 single point on a slab in our DFT code, with a search for lower electronic states, 3 runs (80 to 86 atoms): 29 to 1,202 s each on 16 vCPUs (AMD EPYC, Intel Xeon).", "r²SCAN+rVV10 single point on a slab in our DFT code, with a search for lower electronic states, 2 runs (80 to 86 atoms): 156 to 510 s each on 16 vCPUs (AMD EPYC, Intel Xeon).", "optB88-vdW single point on a slab in our DFT code, with a search for lower electronic states, 2 runs (80 to 86 atoms): 54 to 214 s each on 16 vCPUs (AMD EPYC, Intel Xeon).", "RPBE single point on a slab in our DFT code, with a search for lower electronic states, 2 runs (80 to 86 atoms): 37 to 68 s each on 16 vCPUs (AMD EPYC, Intel Xeon).", "searches for saddles and their ends with a learned potential, and not DFT (86 atoms): 32 s on one shared H100.", "rev-vdW-DF2 force constants of an adsorbate by finite differences in our DFT code (86 atoms): 2,131 s on 16 vCPUs (Intel Xeon)."]}